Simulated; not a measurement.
{"formula": "Cs2KRhF6", "space_group": "Fm-3m", "property": "band gap", "method": {"name": "HSE06, without phonons or spin–orbit coupling, but for the values that name the coupling", "program": "dft"}, "notes": ["If this gap lies between the filled and the empty d levels of Rh, excitations within that shell can absorb light far below it.", "The change that spin–orbit coupling makes to the gap is from HSE06 made self-consistent with it."], "structure": {"cell": {"a": 9.062}, "sites": [["Cs", "8c", 0.25, 0.25, 0.25], ["K", "4a", 0, 0, 0], ["Rh", "4b", 0.5, 0.5, 0.5], ["F", "24e", 0.2804, 0, 0]], "relaxed_in": "r²SCAN", "starting_structure": "a calculated one from the Materials Project"}, "values": {"band_gap_eV": 4.64, "gap_type": "direct", "valence_top_at": "X", "conduction_bottom_at": "X", "least_direct_gap_eV": 4.64, "band_gap_with_spin_orbit_eV": 4.53, "least_direct_gap_with_spin_orbit_eV": 4.53}, "ground_state": {"method": "r²SCAN", "program": "dft", "energy_above_hull_meV_per_atom": 0, "band_gap_eV": 2.75, "magnetic_order": "none"}, "notes_on_the_results": {"on_the_method": {"known_error": "In our tests on 13 compounds of Ru, Rh or Os without moments, to which it gave under 2.3 eV, HSE06's gap was always wider than the measured one, by 0.35 eV on average."}}, "run_times": {"this_property": ["HSE06 single point (10 atoms, 4×4×4 k-mesh): 7 s on 16 vCPUs (AMD EPYC).", "r²SCAN+SOC single point with band energies (10 atoms, 3×3×3 k-mesh, with a search for the band edges over many further k-points): 4 s on 16 vCPUs (AMD EPYC).", "HSE06+SOC single point (10 atoms, 4×4×4 k-mesh): 60 s on 16 vCPUs (AMD EPYC).", "Together these used 19 vCPU-minutes."]}}